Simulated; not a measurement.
{"formula": "CsYMo2O8", "space_group": "P2/c", "property": "electric field gradients and quadrupole couplings", "method": {"name": "r²SCAN", "program": "dft", "known_error": "In our tests on 74 crystals, 83 quadrupole couplings of various elements lay typically 10% from the measured ones, and within 25% four times in five, though small ones can be far off."}, "notes": ["The gradients are for atoms at rest. Vzz is the tensor's principal value of largest size. A coupling is the size of eQVzz/h, for the isotope's tabulated quadrupole moment Q (Stone, IAEA, INDC(NDS)-0833, 2021). A site's number counts its element's sites in the structure's order.", "The remaining notes are on the crystal's structure and ground state.", "In a wide-gap oxide of Ti, V, Nb, Ta, Mo or W, the gap in r²SCAN is typically 0 to 15% below the measured edge of absorption, by our tests."], "caution": "Some of these results are doubtful; see the notes after them.", "structure": {"cell": {"a": 9.654, "b": 5.036, "c": 8.002, "beta": 93.01}, "sites": [["Cs", "2e", 0, 0.0602, 0.25], ["Y", "2f", 0.5, -0.0013, 0.25], ["Mo", "4g", 0.3064, 0.4783, 0.4874], ["O", "4g", 0.1421, 0.3883, 0.9746], ["O", "4g", 0.3161, 0.26, 0.3137], ["O", "4g", 0.3157, 0.2632, 0.6637], ["O", "4g", 0.434, 0.2503, 0.9959]], "relaxed_in": "r²SCAN", "starting_structure": "a calculated one from the Materials Project"}, "values": {"sites": {"Cs": {"Vzz_1e21_V_per_m2": 7.19, "asymmetry": 0.41, "isotope": "133Cs", "quadrupole_coupling_size_MHz": 0.596, "highest_NQR_line_MHz": 0.125}, "Y": {"Vzz_1e21_V_per_m2": -6.62, "asymmetry": 0.03}, "Mo": {"Vzz_1e21_V_per_m2": -8.02, "asymmetry": 0.41, "isotope": "95Mo", "quadrupole_coupling_size_MHz": 4.27, "highest_NQR_line_MHz": 1.24}, "O1": {"Vzz_1e21_V_per_m2": 0.69, "asymmetry": 0.67, "Vzz_axis": "at 21° to its shortest bond (to Mo)", "isotope": "17O", "quadrupole_coupling_size_MHz": 0.427, "highest_NQR_line_MHz": 0.119}, "O2": {"Vzz_1e21_V_per_m2": 2.91, "asymmetry": 0.79, "Vzz_axis": "towards a neighbouring Mo", "isotope": "17O", "quadrupole_coupling_size_MHz": 1.8, "highest_NQR_line_MHz": 0.493}, "O3": {"Vzz_1e21_V_per_m2": 2.84, "asymmetry": 0.81, "Vzz_axis": "at 12° to its shortest bond (to Mo)", "isotope": "17O", "quadrupole_coupling_size_MHz": 1.76, "highest_NQR_line_MHz": 0.48}, "O4": {"Vzz_1e21_V_per_m2": 3.1, "asymmetry": 0.82, "Vzz_axis": "towards a neighbouring Mo", "isotope": "17O", "quadrupole_coupling_size_MHz": 1.92, "highest_NQR_line_MHz": 0.522}}}, "ground_state": {"method": "r²SCAN", "program": "dft", "energy_above_hull_meV_per_atom": 0, "magnetic_order": "none"}, "notes_on_the_results": {"notes": ["By Löwdin's projections, O2's p orbital along the axis of Vzz holds 1.53 electrons, and the two across it 1.65 each on average; O3's p orbital along the axis of Vzz holds 1.53 electrons, and the two across it 1.65 each on average; O4's p orbital along the axis of Vzz holds 1.56 electrons, and the two across it 1.68 each on average. These counts move charge from anions to cations, so they compare only between sites with like neighbours, and to about 0.03 electron. In our tests an imbalance of under 0.2 electron followed the gradient poorly.", "Where the asymmetry is near 1, Vzz's sign and axis say little."]}, "run_times": {"this_property": ["r²SCAN single point with electric field gradients (24 atoms, 96 k-points): 14 s on 16 vCPUs (AMD EPYC).", "r²SCAN single point (24 atoms, 96 k-points): 18 s on 16 vCPUs (AMD EPYC).", "Together these used 8.5 vCPU-minutes."]}}